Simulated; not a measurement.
{"formula": "Y4RuSn", "space_group": "C2/c", "property": "electric field gradients and quadrupole couplings", "method": {"name": "r²SCAN", "program": "dft", "known_error": "In our tests on 74 crystals, none a known magnet or with a U, 83 quadrupole couplings lay typically 10% from the measured ones, but small ones can be far off, and in four salts with nearly degenerate d orbitals Fe's Mössbauer splittings were mostly 1.6 to 3 times too large."}, "notes": ["The gradients are for atoms at rest. Vzz is the tensor's principal value of largest size. A coupling is the size of eQVzz/h, for the isotope's tabulated quadrupole moment Q (Stone, IAEA, INDC(NDS)-0833, 2021). A site's number counts its element's sites in the structure's order.", "Spin–orbit coupling is left out, which can move the gradients at and beside Sn. In our tests it moved some heavy elements' by next to nothing, and Bi's in Bi₂Se₃ by over half.", "The gradients are those of the magnetic state, whose order, uneven filling of the orbitals or slight distortion can give a site a gradient or an asymmetry that the structure's symmetry forbids. Where it makes a site's atoms differ, the largest is given. An NQR line leaves out the hyperfine field of that order, which would split it."], "caution": "Some of these results are doubtful; see the notes after them.", "values": {"sites": {"Y1": {"Vzz_1e21_V_per_m2": -6.01, "asymmetry": 0.31}, "Y2": {"Vzz_1e21_V_per_m2": -3.96, "asymmetry": 0.85}, "Ru": {"Vzz_1e21_V_per_m2": -12.1, "asymmetry": 0.25, "Vzz_axis": "towards a neighbouring Ru", "isotope": "101Ru", "quadrupole_coupling_size_MHz": 135, "highest_NQR_line_MHz": 40.0}, "Sn": {"Vzz_1e21_V_per_m2": 14.2, "asymmetry": 0.07}}}, "structure": {"cell": {"a": 9.002, "b": 13.468, "c": 6.214, "beta": 116.83}, "sites": [["Y", "8f", 0.112, 0.1705, 0.0724], ["Y", "8f", 0.2196, 0.4323, 0.3285], ["Ru", "4e", 0, 1.0001, 0.25], ["Sn", "4e", 0, 0.6296, 0.25]], "relaxed_in": "r²SCAN", "starting_structure": "a calculated one from the Alexandria database"}, "ground_state": {"method": "r²SCAN", "program": "dft", "energy_above_hull_meV_per_atom": 58, "magnetic_order": "ferromagnetic", "kind_of_order_is_decided_in_this_method": false}, "notes_on_the_results": {"notes": ["By Löwdin's projections, Ru's d orbitals hold 7.52 electrons, and dxy + dx²−y² − (dxz + dyz)/2 − dz² is +0.06, with z along the axis of Vzz. These counts move charge from anions to cations, so they compare only between sites with like neighbours, and to about 0.03 electron. A positive imbalance makes Vzz more positive, but uneven p orbitals, which aren't counted, often outweigh it.", "At Y1, Y2 and Sn, a coarser mesh of k-points may change the gradient by up to a quarter, or by 0.04 × 10²¹ V/m² where it is small.", "Where the asymmetry is near 1, Vzz's sign and axis say little.", "The remaining notes are on the crystal's structure and ground state.", "DFT often gives a metal weak moments that the real one lacks, so this one's may not be real."]}, "run_times": {"this_property": ["r²SCAN single point with electric field gradients, 2 runs (12 atoms, spin-polarised): 59 s (288 k-points) and 2.2 min (576 k-points) on 16 vCPUs (AMD EPYC).", "r²SCAN single point (12 atoms, 288 k-points, spin-polarised): 84 s on 16 vCPUs (AMD EPYC).", "Together these used 74 vCPU-minutes."]}}